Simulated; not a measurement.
{"formula": "SrMnAl11", "space_group": "C2/m", "property": "plasma frequency and Fermi velocity", "method": {"name": "r²SCAN", "program": "The DFT code and BoltzTraP2 26.3.1", "known_error": "In our tests on 28 metals, its plasma frequencies missed the measured ones by 13% in the median and were mostly too high, most of all in the magnets Fe and FeSn, at 1.7 and 2.6 times the measured."}, "notes": ["BoltzTraP2 interpolated the bands from 7408 irreducible k-points. The sums over the Fermi surface are at 300 K, without spin–orbit coupling. The plasma frequency is Drude's, unscreened. All electrons are taken to have one mean free path λ, which isn't calculated. Correlations that make electrons heavier are left out.", "These are the figures of the magnetic order that is given, and can change much with that order.", "The remaining notes are on the crystal's structure and ground state.", "r²SCAN can give a metal moments that are too large, or that the real one lacks, and can choose the wrong order."], "values": {"plasma_frequency_eV": 4.39, "rms_fermi_velocity_1e5_m_per_s": 5.89, "resistivity_times_mean_free_path_1e-16_ohm_m2": 16.3, "lowest_plasma_frequency_eV": 2.74, "highest_plasma_frequency_eV": 5.06, "resistivity_times_mean_free_path_along_best_axis_1e-16_ohm_m2": 12.6, "resistivity_times_mean_free_path_along_worst_axis_1e-16_ohm_m2": 35.0}, "structure": {"cell": {"a": 5.235, "b": 12.893, "c": 7.193, "beta": 110.56}, "sites": [["Sr", "2a", 0, 0, 0], ["Mn", "2d", 0, 0.5, 0.5], ["Al", "2c", 0, 0, 0.5], ["Al", "4e", 0.25, 0.25, 0], ["Al", "8j", 0.1108, 0.3873, 0.2361], ["Al", "8j", 0.1884, 0.1746, 0.3606]], "relaxed_in": "r²SCAN", "starting_structure": "a calculated one from the Alexandria database"}, "ground_state": {"method": "r²SCAN", "program": "dft", "energy_above_hull_meV_per_atom": 41, "magnetic_order": "antiferromagnetic"}, "notes_on_the_results": {"notes": ["The plasma frequency is 5.06 eV at 20° from [10−1], 4.98 along [101] and 2.74 along b, with a root mean square of 4.39. On their own k-mesh, these sums have 0.37 states per eV and atom at the Fermi level.", "The resistivity times λ is 12.6 × 10⁻¹⁶ Ω m² at 17° from a, 13.1 at 17° from the normal to the ab plane and 35.0 along b, with a harmonic mean of 16.3."]}, "run_times": {"this_property": ["r²SCAN single point with band energies, 29 runs (26 atoms, 210 k-points, spin-polarised): from 42 s (bands at 62 k-points) to 99 s (bands at 529 k-points) on 16 vCPUs (AMD EPYC), summing to 35 min.", "BoltzTraP2, band interpolation and Boltzmann transport, 5 runs (26 atoms): from 7 s (26 bands, 62 irreducible k-points) to 55 s (26 bands, 2,728 irreducible k-points) on 4 vCPUs (AMD EPYC), summing to 95 s.", "BoltzTraP2, band interpolation and Boltzmann transport (26 atoms, 26 bands, 7,408 irreducible k-points): 4.2 min on 32 vCPUs (AMD EPYC).", "Together these used 12 vCPU-hours."]}}